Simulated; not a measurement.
{"formula": "Ni4CuZn7", "space_group": "P-1", "property": "Bader charges", "method": {"name": "r²SCAN, with Bader's analysis of the density", "program": "our DFT code", "known_error": "In our tests on over 100 crystals, our DFT code's and VASP's mean charges of an element differed by 0.01 e in the median, and by about 0.3 e at most, in perchlorates, where our DFT code's match a calculation with all the electrons."}, "notes": ["Sites are numbered by element in the order of the structure's list, and are given only where an element's atoms differ by 0.05 e or more.", "A Bader charge is not an oxidation state: in a salt it's usually smaller, and in an alloy it also counts how the atoms share the space.", "Our own script averages the atoms' charges, and gives any maximum of the density on a bond between two like atoms of a non-metal or metalloid to those atoms.", "Electrons between the atoms, as in an electride, count as an atom's unless the density has a maximum there."], "structure": {"cell": {"a": 4.58, "b": 5.052, "c": 6.781, "alpha": 75.69, "beta": 73.04, "gamma": 88.24}, "sites": [["Ni", "2i", 0.1684, 0.4228, 0.328], ["Ni", "2i", 0.3267, 0.8339, 0.6694], ["Cu", "1a", 0, 0, 0], ["Zn", "1c", 0, 0.5, 0], ["Zn", "2i", 0.1661, 0.9176, 0.3428], ["Zn", "2i", 0.3306, 0.3351, 0.6568], ["Zn", "2i", 0.4984, 0.7502, 0.9916]], "relaxed_in": "r²SCAN", "starting_structure": "a calculated one from the Alexandria database"}, "values": {"mean_charges_e": {"Ni": -0.25, "Cu": -0.16, "Zn": 0.17}, "charges_of_unlike_sites_e": {"Zn1": 0.17, "Zn2": 0.2, "Zn3": 0.19, "Zn4": 0.12}, "mean_basin_volumes_Å3": {"Ni": 12.4, "Cu": 12.5, "Zn": 11.9}}, "ground_state": {"method": "r²SCAN", "program": "our DFT code", "energy_above_hull_meV_per_atom": 66, "magnetic_order": "none"}, "run_times": {"this_property": ["Our DFT code, r²SCAN single point with Bader charges (12 atoms, 672 k-points): 49 s on 16 vCPUs (Intel Xeon)."]}}